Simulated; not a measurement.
{"formula": "Sr2YAg5S6", "space_group": "C2/m", "property": "point defect", "of": {"defect": "Li on Sr's site"}, "method": {"name": "r²SCAN supercell at one k-point, searched from several starting structures in PBEsol, corrected for its size, and set against HSE06's band edges", "program": "VASP 6.6.1, with our DFT code for the band edges and the permittivity, and pydefect 0.10.1 for the correction", "known_error": "Twenty-four acceptors' levels were 0.26 eV from measured ones on average, and mostly too deep; formation energies were 0.5 eV off for Schottky and Frenkel pairs, nearly all in halides, and a like calculation of neutral oxygen vacancies was 0.8 eV off."}, "notes": ["Charges from +1 to −1 were calculated, in a supercell of 70 atoms whose images lie 11.2 Å apart. There, at one mean-value k-point, away from Γ, VASP relaxed eight defect structures with PBEsol, and then, with r²SCAN, the best at each charge that the defect held. A relaxation stops, often at its first step in the second functional, once it is predicted to gain under 4 meV more in the first or 8 meV in the second, and that gain is counted. One that runs out of steps may have up to 50 meV left. The size correction (after Kumagai and Oba) uses a static permittivity of 13.9 to 15.1 by axis.", "Only the nearest neighbours are listed, so longer bonds may be left out.", "The remaining notes are on the crystal's structure and ground state.", "r²SCAN puts Cu's and Ag's filled d levels too high, so such a compound's gap is typically 0.6 to 1.1 eV too narrow, and can close."], "values": {"host_band_gap_eV": 2.29, "stable_charges": [0, -1], "transition_levels": [{"charges": "0/-1", "above_valence_band_eV": 0.06, "below_conduction_band_eV": 2.23, "kind": "shallow acceptor"}], "formation_energy_with_fermi_level_at_valence_band_top_eV": {"0": 1.29, "-1": 1.35}, "formation_energy_with_fermi_level_in_mid_gap_eV": 0.2, "growth_for_these_energies": {"favours_the_defect": "most", "chemical_potentials_from_elements_at_0_K_eV": {"Li": -2.27, "Sr": -4.89}, "in_equilibrium_with": ["solid Ag₂S from the Materials Project", "solid AgS₂ (structure by analogy)", "solid LiAgS (structure by analogy)", "solid LiYS₂ from the Materials Project"]}}, "structure": {"cell": {"a": 13.724, "b": 4.048, "c": 11.226, "beta": 96.6}, "sites": [["Ag", "2a", 0, 0, 0], ["Ag", "4i", 0.0122, 0, 0.2509], ["Ag", "4i", 0.3479, 0, 0.0415], ["Sr", "4i", 0.2568, 0, 0.6953], ["Y", "2d", 0, 0.5, 0.5], ["S", "4i", 0.1289, 0, 0.4504], ["S", "4i", 0.1579, 0, 0.1135], ["S", "4i", 0.3998, 0, 0.271]], "relaxed_in": "r²SCAN", "starting_structure": "a calculated one, made by putting other elements into a structure from the Materials Project or the Crystallography Open Database and relaxing it with the learned potential PET-OMat"}, "ground_state": {"method": "r²SCAN", "program": "our DFT code", "energy_above_hull_meV_per_atom": 0, "magnetic_order": "none"}, "notes_on_the_results": {"notes": ["Aligned by the mean electrostatic potential, HSE06's valence-band top lies 0.48 eV below r²SCAN's, and its conduction-band bottom 0.14 eV above r²SCAN's, whose gap is 1.67 eV with the supercell's settings. Unless it is said below, a deep level stays put while those edges move, so its depth changes by that edge's shift.", "The level (0/−1) is shallow: no deeper state of its hole was found by a search that began in PBEsol, and a hydrogen-like model with a calculated band mass of 0.91 free-electron masses binds it by roughly 0.059 eV.", "At a charge of −1, it has 3 S at 2.47 Å, where Sr had 7 S at 3.01 to 3.13 Å (of which 4 S are now 3.62 to 3.71 Å away), and lies 0.9 Å off the site.", "With the Fermi level less than 0.94 eV below the conduction-band bottom its energy is below zero, so it would form until it had pushed the Fermi level back."]}, "run_times": {"this_property": ["Our DFT code, r²SCAN single point (14 atoms, 36 k-points): 16 s on 4 vCPUs (Intel Xeon Platinum 8488C).", "Our DFT code, HSE06 single point with band energies (14 atoms, 36 k-points, bands at 2 k-points): 69 s on 16 vCPUs (AMD EPYC).", "Our DFT code, r²SCAN single point with band energies (14 atoms, 96 k-points, bands at 4 k-points): 42 s on 4 vCPUs (Intel Xeon).", "Our DFT code, r²SCAN DFPT Γ-point phonons, permittivity and Born charges with their ground state (14 atoms, 60 k-points, further k-points of its own for the field's response): 82 s on 16 vCPUs (AMD EPYC).", "pydefect, finite-size charge corrections, 8 runs: 2 to 3 s each on 4 vCPUs (AMD EPYC), summing to 19 s.", "Its runs, timed or not, include those on the perfect crystal, and any on an element, but not those behind its hull of competing phases."]}}